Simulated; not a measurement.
{"formula": "Ba5Y2Al2ZrO13", "space_group": "P6_3/mmc", "property": "elastic stiffness", "method": {"name": "r²SCAN, from the stresses under small strains with the atoms relaxed, at 0 K", "program": "dft", "known_error": "In our tests of r²SCAN on semiconductors and insulators without moments, the bulk modulus was typically 6% from the measured one (167 crystals), and the shear modulus 4%, mostly too high (57)."}, "notes": ["The remaining notes are on the crystal's structure and ground state.", "The gap in r²SCAN is typically 20 to 30% too narrow, by our tests."], "caution": "Some of these results are doubtful; see the notes after them.", "values": {"bulk_modulus_GPa": null, "shear_modulus_GPa": null, "young_modulus_GPa": null, "poisson_ratio": null, "elastically_stable": null, "elastic_constants_GPa": null, "density_g_per_cm3": 5.22}, "structure": {"cell": {"a": 5.976, "c": 25.048}, "sites": [["Ba", "2c", "1/3", "2/3", 0.25], ["Ba", "4e", 0, 0, 0.137], ["Ba", "4f", "1/3", "2/3", 0.5412], ["Y", "4f", "1/3", "2/3", 0.104], ["Al", "4f", "1/3", "2/3", 0.6812], ["Zr", "2a", 0, 0, 0], ["O", "2d", "1/3", "2/3", 0.75], ["O", "12k", 0.1621, 0.3242, 0.05], ["O", "12k", 0.4943, 0.9886, 0.6585]], "relaxed_in": "r²SCAN", "starting_structure": "a calculated one from the Materials Project"}, "ground_state": {"method": "r²SCAN", "program": "dft", "energy_above_hull_meV_per_atom": 15, "magnetic_order": "none"}, "notes_on_the_results": {"notes": ["A strain of about 1% moves atoms by up to 0.50 Å, and that cell ends about 9 meV per atom below the relaxed crystal. So the crystal is unstable, or only a small barrier keeps it from a lower structure, and there are no reliable elastic constants. Atoms of the site O3, counting that element's sites in the structure's order, move furthest, one of them roughly along [1−1−1], under the strain ε₁ = +0.2%, ε₂ = +0.8%, ε₄ = +0.8%, ε₅ = −1.3%, ε₆ = +0.9% (x along a and y in the plane of a and b).", "A linear fit to the stresses all the same gives, in GPa, C₁₁ = 156, C₁₂ = 69.4, C₁₃ = 55.7, C₃₃ = 215, C₄₄ = 44.5 (atoms relaxed under strains of about 1%, x along a and y in the plane of a and b). Hill's mean of those gives a bulk modulus of 98.2 GPa and a shear modulus of 48.5 GPa. These numbers may be far off, and don't count as results.", "That fit includes the lower structure's stress, so its numbers aren't this crystal's."]}, "run_times": {"this_property": ["r²SCAN relaxation in a fixed cell for the elastic constants, 3 runs (46 atoms, 50 k-points): from 20 s (5 steps) to 1.9 min (10 steps) on 16 vCPUs (AMD EPYC), summing to 2.5 min.", "r²SCAN relaxation in a fixed cell for the elastic constants (46 atoms, 50 k-points, 9 steps): 7 s on one H100 GPU.", "Together these used 41 vCPU-minutes and 7 s of an H100."]}}